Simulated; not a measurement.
{"formula": "VTcSe4", "space_group": "Cm", "property": "plasma frequency and Fermi velocity", "method": {"name": "r²SCAN+rVV10", "program": "The DFT code and BoltzTraP2 26.3.1", "known_error": "In our tests on 28 metals, its plasma frequencies missed the measured ones by 13% in the median and were mostly too high, most of all in the magnets Fe and FeSn, at 1.7 and 2.6 times the measured."}, "notes": ["BoltzTraP2 interpolated the bands from 1334 irreducible k-points. The sums over the Fermi surface are at 300 K, without spin–orbit coupling. The plasma frequency is Drude's, unscreened. All electrons are taken to have one mean free path λ, which isn't calculated. Correlations that make electrons heavier are left out."], "values": {"plasma_frequency_eV": 1.15, "rms_fermi_velocity_1e5_m_per_s": 1.7, "resistivity_times_mean_free_path_1e-16_ohm_m2": 68.7, "lowest_plasma_frequency_eV": 0.56, "highest_plasma_frequency_eV": 1.41, "resistivity_times_mean_free_path_along_best_axis_1e-16_ohm_m2": 49.4, "resistivity_times_mean_free_path_along_worst_axis_1e-16_ohm_m2": 211}, "structure": {"cell": {"a": 13.218, "b": 3.236, "c": 5.822, "beta": 102.26}, "sites": [["V", "2a", 0, 0, 0], ["Tc", "2a", 0.4888, 0, 0.6101], ["Se", "2a", 0.0997, 0, 0.4276], ["Se", "2a", 0.3902, 0, 0.1758], ["Se", "2a", 0.6328, 0, 0.9605], ["Se", "2a", 0.855, 0, 0.6632]], "relaxed_in": "r²SCAN+rVV10", "starting_structure": "a calculated one from the Alexandria database"}, "ground_state": {"method": "r²SCAN+rVV10", "program": "dft", "energy_above_hull_meV_per_atom": 57, "magnetic_order": "none"}, "notes_on_the_results": {"notes": ["The plasma frequency is 1.41 eV along b, 1.29 at 3° from c and 0.56 at 3° from the normal to the bc plane, with a root mean square of 1.15. On their own k-mesh, these sums have 0.35 states per eV and atom at the Fermi level.", "The resistivity times λ is 49.4 × 10⁻¹⁶ Ω m² along b, 53.5 along c and 211 normal to the bc plane, with a harmonic mean of 68.7."]}, "run_times": {"this_property": ["r²SCAN+rVV10 single point with band energies, 5 runs (6 atoms, 392 k-points): from 11 s (bands at 457 k-points) to 40 s (bands at 1,334 k-points) on 16 vCPUs, summing to 1.8 min.", "BoltzTraP2, band interpolation and Boltzmann transport, 3 runs (6 atoms, 4 bands): from 3 s (162 irreducible k-points) to 10 s (1,334 irreducible k-points) on 4 vCPUs (AMD EPYC), summing to 17 s.", "Together these used 30 vCPU-minutes."]}}